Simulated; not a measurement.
{"formula": "FeNiRh2", "space_group": "I4/mmm", "property": "Bader charges", "method": {"name": "r²SCAN, with Bader's analysis of the density", "program": "our DFT code", "known_error": "In our tests on over 100 crystals, our DFT code's and VASP's mean charges of an element differed by 0.01 e in the median, and by about 0.3 e at most, in perchlorates, where our DFT code's match a calculation with all the electrons."}, "notes": ["A Bader charge is not an oxidation state: in a salt it's usually smaller, and in an alloy it also counts how the atoms share the space.", "Our own script averages the atoms' charges, and gives any maximum of the density on a bond between two like atoms of a non-metal or metalloid to those atoms.", "Electrons between the atoms, as in an electride, count as an atom's unless the density has a maximum there.", "The remaining notes are on the crystal's structure and ground state.", "r²SCAN puts the magnetic metals Cr, Fe and Co too low in energy beside many of their compounds, so one that has been made can seem unstable, most of all where that element is among its competing phases.", "r²SCAN can give a metal moments that are too large, or that the real one lacks, and can choose the wrong order."], "caution": "The crystal's structure or ground state is in some doubt; see the notes after the results.", "values": {"mean_charges_e": {"Fe": 0.71, "Ni": 0.15, "Rh": -0.43}, "mean_basin_volumes_Å3": {"Fe": 9.9, "Ni": 10.6, "Rh": 15.2}}, "structure": {"cell": {"a": 3.846, "c": 6.872}, "sites": [["Fe", "2a", 0, 0, 0], ["Ni", "2b", 0, 0, 0.5], ["Rh", "4d", 0, 0.5, 0.25]], "relaxed_in": "r²SCAN", "starting_structure": "a calculated one from the Alexandria database"}, "ground_state": {"method": "r²SCAN", "program": "our DFT code", "energy_above_hull_meV_per_atom": 52, "magnetic_order": "antiferromagnetic"}, "notes_on_the_results": {"notes": ["The remaining notes are on the crystal's structure and ground state.", "A non-collinear magnetic order, of which none was calculated, is likely to be lower.", "In its magnetic order, a distortion strains the crystal by up to 0.3%, which is averaged out in the structure that is given."]}, "run_times": {"this_property": ["Our DFT code, r²SCAN single point with Bader charges (8 atoms, 1,008 k-points, spin-polarised): 19 s on 16 vCPUs (AMD EPYC)."]}}